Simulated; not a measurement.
{"formula": "InVO4", "space_group": "P2/c", "property": "point defect", "of": {"defect": "interstitial V"}, "method": {"name": "DD-RSH-CAM supercell at one k-point, with the atoms held where r²SCAN left them after a search in PBEsol, and corrected for its size", "program": "VASP 6.6.1, with our DFT code for the band gap and the permittivities, and pydefect 0.10.1 for the correction", "known_error": "This sort of defect wasn't checked systematically, but donors' levels deeper than 0.1 eV were 0.4 eV from measured ones on average, and anion vacancies' 0.2 eV."}, "notes": ["Charges from +5 to +1 were calculated, in a supercell of 96 atoms whose images lie 11.0 Å apart. There, at one mean-value k-point, away from Γ, VASP relaxed 25 defect structures with PBEsol, and then, with r²SCAN, the best at each charge that the defect held. A relaxation stops, often at its first step in the second functional, once it is predicted to gain under 4 meV more in the first or 8 meV in the second, and that gain is counted. One that runs out of steps may have up to 50 meV left. The size correction (after Kumagai and Oba) uses a static permittivity of 19 to 47 by axis.", "VASP then ran DD-RSH-CAM on five of the defect's structures and on the perfect cell, with the atoms held. Those are the states that were stable in r²SCAN or might become so, with any other spin that lay lowest in PBEsol but that neither of the two could hold, and the hybrid hasn't tested any other charge. The valence-band top is the perfect cell's highest level, moved by r²SCAN's step from its k-point to the true top, and the gap of 3.9 eV is DD-RSH-CAM's by our DFT code. DD-RSH-CAM's share of exact exchange falls from 100% at short range to 16% at long range, which is the inverse of the crystal's electronic permittivity, and is half way between at 0.3 Å. Where a band edge is made of d levels whose shell isn't full, DD-RSH-CAM's gap can be far too wide: by 1 to 3 eV in the monoxides from MnO to NiO (Liu et al., 2020, J. Phys.: Condens. Matter 32, 015502). In our tests it is 0.7 eV too wide in TiO₂, whose shell is empty, and in LiCoO₂, whose cobalt has no moment, it is 6.5 eV where HSE06 gives 4.2.", "Only its likeliest places were calculated, so a lower one may have been missed.", "The remaining notes are on the crystal's structure and ground state.", "A real form can lie above another if it is made at high pressure or temperature. DFT can also misrank two forms, as r²SCAN puts rutile above anatase, and hcp Co above bcc.", "The gap in r²SCAN is typically 20 to 30% too narrow, by our tests."], "caution": "Some of these results are doubtful; see the notes after them.", "structure": {"cell": {"a": 4.737, "b": 5.632, "c": 4.942, "beta": 92.15}, "sites": [["In", "2e", 0, 0.2005, 0.25], ["V", "2f", 0.5, 0.6809, 0.25], ["O", "4g", 0.2515, 0.1235, 0.611], ["O", "4g", 0.2897, 0.4032, 0.0441]], "relaxed_in": "r²SCAN", "starting_structure": "a calculated one from the Materials Project"}, "values": {"stable_charges": null, "transition_levels": null}, "ground_state": {"method": "r²SCAN", "program": "our DFT code", "energy_above_hull_meV_per_atom": 57, "magnetic_order": "none"}, "notes_on_the_results": {"notes": ["Its levels in DD-RSH-CAM aren't settled, since not every run finished soundly.", "Counting from the valence-band top, the study from r²SCAN's energies, in HSE06's gap of 3.0 eV, has (+5/+4) at 1.76 eV; (+4/+3) at 1.91 eV; (+3/+2) at 2.14 eV; (+2/+1) at 2.29 eV; (+1/0) not settled. That puts (+5/+4) 1.27 eV, (+4/+3) 1.12 eV, (+3/+2) 0.89 eV and (+2/+1) 0.75 eV below HSE06's conduction-band bottom.", "These further numbers aren't settled. By DD-RSH-CAM's own states, at +5, +4, +2 and +1, (+5/+1) lies 1.36 eV above the valence-band top.", "The remaining notes are on the crystal's structure and ground state.", "The crystal lies 57 meV per atom above another structure of this formula, a measured one (COD 2106117) in space group Cmcm."]}, "run_times": {"this_property": ["Our DFT code, r²SCAN DFPT permittivity and Born charges with their ground state (12 atoms, 108 k-points, further k-points of its own for the field's response): 19 s on 16 vCPUs (AMD EPYC).", "Our DFT code, RPA@r²SCAN dielectric matrix at one q-point with its ground state (12 atoms, 4 k-points, 1,183 empty bands, 150 eV screening cutoff): 30 s on 16 vCPUs (AMD EPYC).", "Our DFT code, DD-RSH-CAM single point (12 atoms, 72 k-points): 40 s on 16 vCPUs (AMD EPYC).", "Our DFT code, DD-RSH-CAM's screened stand-in single point with band energies (12 atoms, 72 k-points, bands at 2 k-points): 63 s on 16 vCPUs (AMD EPYC).", "Our DFT code, r²SCAN single point (12 atoms, 72 k-points): 10 s on 4 vCPUs (AMD EPYC).", "Our DFT code, HSE06 single point with band energies (12 atoms, 72 k-points, bands at 2 k-points): 41 s on 16 vCPUs (AMD EPYC).", "Our DFT code, r²SCAN single point with band energies (12 atoms, 160 k-points, bands at 4 k-points): 9 s on 4 vCPUs (AMD EPYC).", "Our DFT code, r²SCAN DFPT Γ-point phonons, permittivity and Born charges with their ground state (12 atoms, 108 k-points, further k-points of its own for the field's response): 29 s on 16 vCPUs (AMD EPYC).", "pydefect, finite-size charge corrections, 34 runs: 1 to 4 s each on 4 vCPUs, summing to 73 s.", "Its runs, timed or not, include those on the perfect crystal, and the semilocal search for the defect's structures."]}}